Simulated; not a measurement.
{"formula": "CdF2", "space_group": "Fm-3m", "property": "relaxed structure and ground state", "method": {"name": "RPBE", "program": "dft", "in_general": "The crystal is relaxed with density functional theory in a plane-wave PAW code, using RPBE, a GGA functional, with spin. DFT starts from a learned potential's guess (PET-MAD or PET-OMat) where that lies near the starting structure, and from the starting structure too where the guess goes far. A few collinear magnetic orders are tried wherever a moment survives, and the relaxation keeps the starting symmetry unless such an order lowers it. All this is at 0 K, for perfectly ordered crystals, without zero-point energy, spin–orbit coupling, a Hubbard U or long-range dispersion forces."}, "structure": {"cell": {"a": 5.574}, "sites": [["Cd", "4a", 0, 0, 0], ["F", "8c", 0.25, 0.25, 0.25]], "relaxed_in": "RPBE", "starting_structure": "a measured one from the Crystallography Open Database", "before_relaxation": {"space_group": "Fm-3m", "cell": {"a": 5.388}, "sites": [["Cd", "4a", 0, 0, 0], ["F", "8c", 0.25, 0.25, 0.25]]}}, "values": {"volume_Å3_per_atom": 14.43, "density_g_per_cm3": 5.77, "formation_energy_eV_per_atom": -2.089, "band_gap_eV": 2.93, "least_direct_gap_eV": 3.55, "magnetic_order": "none"}, "measured": ["Measured at an unlisted temperature: a = 5.388 Å (Wyckoff, Crystal Structures, volume 1, 1963; COD 9009006). The relaxed volume is 10.7% larger."], "notes_on_the_results": {"notes": ["Relaxed CdF₂: space group Fm-3m, 3 atoms in the primitive cell, 14.43 Å³ per atom, 5.77 g/cm³", "Neighbours: Cd has 8 F at 2.41 Å [CdF₈ cube]. F has 4 Cd at 2.41 Å. The shortest Cd–Cd distance is 3.94 Å.", "Formation energy: −2.089 eV per atom, from hcp Cd (space group P6_3/mmc) and F₂ molecules.", "Magnetism: no moments survive from a start with parallel spins.", "Band gap (RPBE): 2.93 eV, indirect, from W to Γ. The least direct gap is 3.55 eV, at Γ."]}, "run_times": {"this_calculation": ["RPBE single point, 2 runs (3 atoms): 1 s (6×6×6 k-mesh, spin-polarised) and 1 s (1,024 k-points) on 4 vCPUs (Intel Xeon).", "RPBE relaxation (3 atoms, 6×6×6 k-mesh, 5 steps): 2 s on 4 vCPUs (Intel Xeon).", "RPBE single point with band energies, 2 runs (3 atoms, 6×6×6 k-mesh): 1 s (bands at 15 k-points) and 2 s (bands at 68 k-points) on 4 vCPUs (Intel Xeon).", "Together these used 28 vCPU-seconds."]}}